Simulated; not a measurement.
{"film": "silicon-rich hydrogenated amorphous silicon nitride (SiN:H) with 13% H", "guest": "Sn", "method": "Plane-wave PAW DFT in our DFT code, at Γ, in fixed periodic cells with one added atom of the guest. Many starts were proposed by a learned potential, and r²SCAN found every structure here, with a cutoff of 330 eV, coarse grids and a held total spin. Energies are single points at those structures, with a free spin and the program's search for lower electronic states, in r²SCAN, r²SCAN+rVV10 and PBEsol at 570 eV, and in HSE06 and DD-PBE0 at 510 eV. (The cutoffs are smooth, and the program's warnings quote their upper ends, 10% higher.) Another method may prefer another site, spin or path than r²SCAN's. DD-PBE0 is PBE0 with 1/ε∞ of exact exchange, here 0.25. A full shell with a wide gap was tested for a magnetic state only in r²SCAN. There is no spin–orbit coupling, and no thermal or zero-point term. A cell's highest filled and lowest empty Kohn–Sham levels are given where they lie at the guest, shifted for its images, which can put them outside the gap.", "cells": "The film is modelled by 5 periodic cells, with no surface, which were chosen from 12 for a low energy and a wide gap. Each was built from chosen groups, with no dangling bond, by Wooten, Winer and Weaire's bond switching on our own rough springs, at a chosen 2.6 g/cm³, so its chemistry is assumed, and a deposited film has more defects. The learned potential PET-MAD-S 1.6 then relaxed each, with or without a brief anneal, and kept whichever of 50 or more local disturbances lowered it, and r²SCAN+rVV10 relaxed it to zero stress. This record uses 2 of them.", "check_against_measurements": "We found no measured energy of solution or charge level to check these against. Ten ions' bonds in silica, two silicate glasses and As₂Se₃ were a mean of 3.7% from those in X-ray absorption, and mostly too long, which missed our mark of 3%. The measured ions have compensating charges nearby, which these lack, and six are in a glass of another composition.", "known_errors": "Cells scatter by a median 0.14 eV, and in 10 trials another seed's first search moved the stablest energy by a mean of 0.15 eV (each about 6% of a typical one), and at worst by 0.65 eV. In cells four times as large, 9 energies at charge +1 moved by a mean of 0.02 eV (about 1%), 16 at +2 by 0.10 eV (2%), and 10 at higher charges by 0.25 eV (5%), and at worst by 0.53 eV. About a tenth of charged sites have a potential that is centred away from the guest, and can be further off. VASP's r²SCAN, at the same structures, differed from 21 energies of solution by a mean of 0.04 eV (1.5%). A search twice as hard found a site over 0.1 eV lower for 16 of 81 charges, and ended that much higher for 3. Real films have rarer and deeper sites, and other defects, than a few small cells do, and their density may differ.", "film_alone": {"atoms_in_a_cell": {"Si": 52, "N": 56, "H": 16}, "density_g_per_cm3": 2.63, "r²SCAN_permittivity_at_Γ_as_a_median_of_three_cells": {"static": 7.06, "optical": 4.07}, "gap_at_Γ_eV": {"r²SCAN": 2.62, "r²SCAN+rVV10": 2.59, "PBEsol": 2.21, "HSE06": 3.29, "DD-PBE0": 4.03}, "flaws_summed_over_these_cells": {"Si with 3 bonds": 2}}, "definitions": "An energy of solution is that of moving one atom from its own crystal (white (β) Sn, relaxed in each semilocal method on a dense mesh), or from the vacuum, to the lowest site found in a cell. Any electrons go to or from the middle of that method's gap. A real contact sets another Fermi level, and each eV higher adds the charge × 1 eV, so a negative energy needn't mean that the metal dissolves. A charge is the whole cell's, and needn't be the guest's oxidation state. Its images are corrected by Kumagai and Oba's scheme. Charges from 0 to +4 were tried. A learned potential relaxed over 100 starts in a cell, in its voids and its bonds, and at each charge r²SCAN relaxed the lowest few and some others. The guest replaces no atom, so a slow reaction with the film could end lower. A charge has values only if r²SCAN leaves no loose electron, hole or spin in the film in at least half of the cells, though the film's own bonds may take up or give a pair of electrons. A level under 0 or over the gap lies in a band. Two of the film's atoms count as bonded up to 0.33 Å over their covalent radii's sum, unless both are Si, Ge, B or P and they share two or more N, O or C neighbours. A bond is listed as broken or made only if their distance also changes by over 0.5 Å, and a metal's contacts with metals, Si or Ge aren't listed.", "stablest_charge_at_mid-gap": {"r²SCAN": "0", "r²SCAN+rVV10": "0", "PBEsol": "0", "HSE06": "0", "DD-PBE0": "0"}, "its_mean_energy_of_solution_eV": {"from_its_crystal": {"r²SCAN": 1.52, "r²SCAN+rVV10": 1.31, "PBEsol": 1.4}, "from_the_free_atom": {"r²SCAN": -1.61, "r²SCAN+rVV10": -2.08, "PBEsol": -2.17, "HSE06": -1.32, "DD-PBE0": -1.33}}, "references'_moments_μB": {"the_free_atom": 2.0}, "mean_charge_levels_over_the_valence_edge_eV": {"r²SCAN": {"+4/+2": -0.71, "+2/0": 0.49}, "r²SCAN+rVV10": {"+4/+2": -0.71, "+2/0": 0.48}, "PBEsol": {"+4/+2": -0.74, "+2/0": 0.43}, "HSE06": {"+4/+2": -0.31, "+2/0": 0.96}, "DD-PBE0": {"+4/+2": 0.06, "+2/0": 1.33}}, "methods_agree_on": {"the_stablest_charge": true, "the_sign_from_its_crystal": true, "the_sign_from_the_free_atom": true}, "by_charge": {"0": {"mean_from_its_crystal_eV": {"r²SCAN": 1.52, "r²SCAN+rVV10": 1.31, "PBEsol": 1.4}, "mean_from_the_free_atom_eV": {"r²SCAN": -1.61, "r²SCAN+rVV10": -2.08, "PBEsol": -2.17, "HSE06": -1.32, "DD-PBE0": -1.33}, "r²SCAN_lowest_sites": {"cell 1": {"from_its_crystal_eV": 1.26, "film's_bonds_changed": {"broken": {"Si–Si": 1, "Si–N": 1}, "made": {"Si–N": 1}}, "neighbours_Å": "N 2.42, Si 2.65, Si 2.91", "cell's_moment_μB": 0, "atoms_within_3.6_Å_of_the_guest_xyz": "N -0.27 1.53 -1.86; H 0.61 -1.35 1.93; Si -1.57 -1.82 -1.13; Si -2.77 0.57 0.70; N -0.14 2.93 0.66; H 1.41 -0.25 -2.73; Si -1.91 0.87 -2.46; Si 1.22 1.21 -2.78; Si -0.20 3.13 -1.04; N -2.61 -0.72 -2.03; N -2.23 -2.56 0.37; Si 1.30 -0.78 3.11; Si -2.69 -1.44 1.67; N -2.37 1.63 2.05"}, "cell 2": {"from_its_crystal_eV": 1.78, "film's_bonds_changed": {"broken": {"N–H": 1}}, "neighbours_Å": "H 1.85, N 2.18, N 2.53", "cell's_moment_μB": 0, "atoms_within_3.6_Å_of_the_guest_xyz": "H -1.70 0.60 -0.43; N 0.06 0.64 2.08; N 0.89 2.36 0.24; H 1.01 -2.19 0.78; H 2.23 -0.26 -1.42; H -1.39 -2.10 0.88; H 1.84 2.19 -0.10; Si 0.69 2.22 1.96; H -0.92 1.90 -2.23; N -0.15 2.56 -2.20; N -1.92 -1.77 -2.36; Si -0.04 3.45 -0.76"}}}, "+1": {"mean_from_its_crystal_eV": {"r²SCAN": 2.52, "r²SCAN+rVV10": 2.29, "PBEsol": 2.28}, "mean_from_the_free_atom_eV": {"r²SCAN": -0.61, "r²SCAN+rVV10": -1.1, "PBEsol": -1.29, "HSE06": -0.43, "DD-PBE0": -0.44}, "r²SCAN_lowest_sites": {"cell 1": {"from_its_crystal_eV": 2.42, "charge_correction_in_that_eV": 0.22, "film's_bonds_changed": {"broken": {"Si–Si": 1, "Si–N": 1}, "made": {"Si–N": 1}}, "neighbours_Å": "N 2.33, Si 2.73, Si 2.77", "cell's_moment_μB": 1.0, "guest's_Hirshfeld_moment_μB": 0.37, "lowest_empty_level": {"over_the_film's_valence_edge_eV": 0.18, "share_on_the_guest": 0.32}, "atoms_within_3.6_Å_of_the_guest_xyz": "N -0.07 1.38 -1.88; H 0.83 -1.36 1.85; Si -1.44 -2.01 -1.15; Si -2.64 0.46 0.72; N 0.08 2.71 0.63; Si -1.72 0.76 -2.51; Si 0.01 3.00 -1.07; H 1.61 -0.39 -2.76; N -2.38 -0.83 -2.02; Si 1.43 1.06 -2.82; N -2.19 1.51 2.04; N -2.03 -2.68 0.36; Si -2.50 -1.56 1.67; Si 1.52 -0.89 3.08; N -1.58 -0.96 3.07"}, "cell 2": {"from_its_crystal_eV": 2.62, "charge_correction_in_that_eV": 0.21, "film's_bonds_changed": "none", "neighbours_Å": "N 2.43, N 2.49", "cell's_moment_μB": 1.0, "guest's_Hirshfeld_moment_μB": 0.55, "atoms_within_3.6_Å_of_the_guest_xyz": "N -0.10 2.11 -1.20; N 1.11 1.91 1.15; H -1.11 1.95 -1.30; H 2.51 -0.73 -0.41; H -0.67 0.14 2.59; H 2.09 1.80 0.87; Si 0.14 3.07 0.25; N 0.20 0.23 3.11; N -1.71 -2.22 -1.39; H 1.23 -2.52 1.71; H -1.15 -2.58 1.86; N -2.90 1.90 -0.10; N 0.32 -1.42 -3.17; Si 0.90 1.79 2.88; N -2.04 0.07 -2.92; Si -3.54 0.31 0.38; Si -1.38 -1.51 -2.94; Si 2.94 -1.06 -1.78"}}}, "+2": {"mean_from_its_crystal_eV": {"r²SCAN": 3.16, "r²SCAN+rVV10": 2.93, "PBEsol": 2.74}, "mean_from_the_free_atom_eV": {"r²SCAN": 0.03, "r²SCAN+rVV10": -0.45, "PBEsol": -0.82, "HSE06": 0.05, "DD-PBE0": 0.04}, "r²SCAN_lowest_sites": {"cell 1": {"from_its_crystal_eV": 2.99, "charge_correction_in_that_eV": 0.91, "film's_bonds_changed": "none", "neighbours_Å": "N 2.38, N 2.38, N 2.42", "cell's_moment_μB": 0, "lowest_empty_level": {"over_the_film's_valence_edge_eV": 0.92, "share_on_the_guest": 0.4}, "atoms_within_3.6_Å_of_the_guest_xyz": "N -2.11 -0.59 -0.93; N -0.47 1.21 -2.00; N -0.48 2.32 0.48; H 0.16 -1.78 1.76; H 1.04 -0.70 -2.81; Si -0.52 2.78 -1.22; Si 0.94 0.77 -2.95; N -2.54 0.92 1.72; Si -2.08 0.52 -2.40; Si -3.28 -0.13 0.53; Si 0.88 -1.34 2.99; N 2.35 2.53 0.34; Si 0.93 3.16 1.23; Si -2.04 2.56 1.34; N 2.36 1.44 -2.25"}, "cell 2": {"from_its_crystal_eV": 3.32, "charge_correction_in_that_eV": 0.86, "film's_bonds_changed": "none", "neighbours_Å": "N 2.28, N 2.42, N 2.45", "cell's_moment_μB": 0, "atoms_within_3.6_Å_of_the_guest_xyz": "N 1.26 1.82 -0.52; N -1.04 -0.25 -2.17; N -1.84 1.52 0.53; H 2.14 1.29 -0.44; N -0.79 -2.55 -0.76; Si -2.67 -0.02 1.07; Si -0.41 -1.88 -2.32; H 0.59 -0.35 3.07; Si -2.43 -2.07 -0.28; Si 1.20 2.83 0.93; N 1.29 -1.71 -2.47; Si -1.09 2.66 1.67; N 2.11 1.80 1.94; H 3.25 -1.04 0.24; N 1.05 1.15 -3.10; Si 1.40 2.51 -2.14"}}}, "+4": {"mean_from_its_crystal_eV": {"r²SCAN": 7.18, "r²SCAN+rVV10": 6.93, "PBEsol": 6.44}, "mean_from_the_free_atom_eV": {"r²SCAN": 4.06, "r²SCAN+rVV10": 3.55, "PBEsol": 2.88, "HSE06": 3.95, "DD-PBE0": 3.96}, "r²SCAN_lowest_sites": {"cell 1": {"from_its_crystal_eV": 7.4, "charge_correction_in_that_eV": 3.13, "film's_bonds_changed": {"broken": {"Si–Si": 1}, "made": {"Si–N": 1}}, "neighbours_Å": "N 2.33, N 2.36, N 2.40", "cell's_moment_μB": 0, "atoms_within_3.6_Å_of_the_guest_xyz": "N -2.13 -0.50 -0.83; N -0.46 1.26 -1.94; N -0.47 2.30 0.52; H 0.08 -1.81 1.86; H 1.03 -0.66 -2.78; Si -0.51 2.81 -1.16; Si 0.95 0.81 -2.90; Si -2.10 0.59 -2.31; N -2.59 1.04 1.82; Si -3.30 -0.04 0.63; Si 0.97 3.07 1.24; Si 0.86 -1.42 3.06; N 2.38 2.53 0.36; N 2.38 1.47 -2.21; Si -2.02 2.63 1.37"}, "cell 2": {"from_its_crystal_eV": 6.97, "charge_correction_in_that_eV": 2.8, "film's_bonds_changed": {"broken": {"Si–Si": 1}, "made": {"Si–H": 1, "Si–N": 1}}, "neighbours_Å": "H 2.15, N 2.34, N 2.40", "cell's_moment_μB": 0, "lowest_empty_level": {"over_the_film's_valence_edge_eV": 0.03, "share_on_the_guest": 0.38}, "atoms_within_3.6_Å_of_the_guest_xyz": "H 1.96 -0.75 -0.48; N 0.76 1.90 1.13; N -0.39 2.05 -1.19; H -1.39 1.80 -1.31; H 1.78 1.91 0.93; H -1.14 0.23 2.63; N -0.21 0.24 3.06; H 0.85 -2.48 1.65; Si -0.21 3.09 0.22; N -2.06 -2.22 -1.41; Si 2.57 -1.10 -1.85; Si 0.51 1.81 2.88; N -0.03 -1.42 -3.17; H -1.51 -2.54 1.85; N 2.02 0.19 -2.84"}}}}, "charges_with_no_value": {"+3": "In r²SCAN a hole lies in the film, or in a new bond between its anions, in most or all of the cells."}, "doubts": ["Some of these results are doubtful; see the notes after them."], "notes_on_the_results": {"doubts": ["No lower charge than the stablest was tried.", "At charge +4 in cell 1, in r²SCAN, r²SCAN+rVV10 and PBEsol, a hole lies in the film, or in a new bond between its anions."]}, "run_times": ["the guest's starting places, by geometry alone, 2 runs: 14 to 15 s each on 4 vCPUs (Intel Xeon).", "relaxations with a learned potential, and not DFT, 20 runs (125 atoms): 6 to 30 s each on one shared H100.", "relaxations at each charge, in r²SCAN at the searches' cutoff, in our DFT code, 2 runs (125 atoms): 1,700 to 3,553 s each on 8 vCPUs (AMD EPYC, Intel Xeon).", "single points in r²SCAN, then r²SCAN+rVV10, then PBEsol, with the search for lower states, in our DFT code, 10 runs (124 to 125 atoms): 63 to 218 s each on 8 vCPUs (AMD EPYC, AMD EPYC 9755, Intel Xeon).", "single points in HSE06, then DD-PBE0, with the search for lower states, in our DFT code, 2 runs (124 atoms): 13 to 14 s each on one H200.", "single points in HSE06, then DD-PBE0, with the search for lower states, in our DFT code, 8 runs (125 atoms): 13 to 44 s each on one H100.", "relaxations of the film with the guest taken out, in r²SCAN at the searches' cutoff, in our DFT code, 2 runs (124 atoms): 221 to 315 s each on 4 vCPUs (AMD EPYC 9755).", "single points in r²SCAN, with the search for lower states, in our DFT code, 2 runs (124 atoms): 48 to 358 s each on 8 vCPUs (AMD EPYC 9755).", "the free atom in r²SCAN, in our DFT code (1 atoms): 185 s on 8 vCPUs (AMD EPYC).", "the free atom in r²SCAN+rVV10, in our DFT code (1 atoms): 380 s on 8 vCPUs (AMD EPYC).", "the free atom in PBEsol, in our DFT code (1 atoms): 100 s on 8 vCPUs (AMD EPYC).", "the free atom in HSE06, in our DFT code (1 atoms): 107 s on 8 vCPUs (AMD EPYC).", "the free atom in DD-PBE0, in our DFT code (1 atoms): 109 s on 8 vCPUs (AMD EPYC).", "the guest's own crystal, relaxed in r²SCAN, in our DFT code (4 atoms): 27 s on 8 vCPUs (AMD EPYC).", "the guest's own crystal, relaxed in r²SCAN+rVV10, in our DFT code (4 atoms): 42 s on 8 vCPUs (AMD EPYC).", "the guest's own crystal, relaxed in PBEsol, in our DFT code (4 atoms): 17 s on 8 vCPUs (AMD EPYC)."]}